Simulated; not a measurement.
{"formula": "HfZrAsP", "space_group": "P6_3mc", "property": "relaxed structure and formation energy", "method": {"name": "r²SCAN", "program": "dft", "known_error": "On compounds other than oxides and halides in our tests, it missed measured formation enthalpies by 0.06 eV per atom and volumes by 1.6% on average. Its competing phases and elements may have used any of our builds. Put on one zero, their energies agreed within 0.13 meV per atom in nine of ten, but about one magnetic run in fifty ended in another state."}, "notes": ["A learned potential took the relaxation's first steps, and DFT finished it. No distortion of lower symmetry was looked for, except any that an order of spins or orbitals brings, so the crystal may be unstable against one.", "The values with spin–orbit coupling rest on a further run, with no atom moved. All the others leave it out.", "The hull is built from a list of measured and predicted phases of these elements, in the same method. Most of those were relaxed by a learned potential and then loosely by DFT, which in a few left the potential's cell as it was.", "In our tests the cohesive energies of 22 transition metals missed by 0.4 eV per atom on average, and a compound carries its elements' errors in proportion.", "The states at the Fermi level are averaged over about 0.1 eV.", "Our list of phases has no other structure of this formula, so none was compared."], "structure": {"cell": {"a": 3.737, "c": 12.631}, "sites": [["Hf", "2b", "1/3", "2/3", 0], ["Zr", "2b", "1/3", "2/3", 0.2762], ["As", "2b", "1/3", "2/3", 0.6361], ["P", "2a", 0, 0, 0.3903]], "relaxed_in": "r²SCAN", "before_relaxation": {"source": "a calculated one from the Open Quantum Materials Database", "space_group": "P6_3mc", "cell": {"a": 3.738, "c": 12.698}, "sites": [["Hf", "2b", "1/3", "2/3", 0], ["Zr", "2b", "1/3", "2/3", 0.2769], ["As", "2b", "1/3", "2/3", 0.6366], ["P", "2a", 0, 0, 0.3908]]}}, "values": {"formation_energy_eV_per_atom": -1.429, "energy_above_hull_meV_per_atom": 0, "cohesive_energy_eV_per_atom": 6.01, "band_gap_eV": 0.0, "states_at_fermi_level_per_eV_per_atom": 0.25, "unenhanced_sommerfeld_coefficient_mJ_per_K2_per_mol_of_atoms": 0.59, "density_g_per_cm3": 8.17, "volume_Å3_per_atom": 19.09, "magnetic_order": "none", "formation_energy_with_spin_orbit_eV_per_atom": -1.429, "band_gap_with_spin_orbit_eV": 0.0, "states_at_fermi_level_with_spin_orbit_per_eV_per_atom": 0.25, "dimensions_of_bonding": 3, "is_polar": true, "nearest_neighbours_Å": {"Hf–P": 2.56, "Zr–P": 2.59, "Hf–As": 2.76}, "neighbours": {"Hf": "3 P at 2.56 Å, 3 As at 2.76 Å, 4 Zr (1 at 3.49 and 3 at 3.56 Å) and 6 Hf at 3.74 Å [HfP₃As₃ octahedron, angles 85 to 94°]", "Zr": "3 P at 2.59 Å, 3 As at 2.79 Å, 4 Hf (1 at 3.49 and 3 at 3.56 Å) and 6 Zr at 3.74 Å [ZrP₃As₃ octahedron, angles 84 to 92°]", "As": "3 Hf at 2.76 Å and 3 Zr at 2.79 Å", "P": "3 Hf at 2.56 Å and 3 Zr at 2.59 Å"}, "lowest_mixture_of_other_formulas": [{"formula": "Hf2AsP", "space_group": "P6_3/mmc", "share_of_atoms": 0.5, "formation_energy_eV_per_atom": -1.352, "structure_is_by_analogy": true}, {"formula": "Zr2AsP", "space_group": "P6_3/mmc", "share_of_atoms": 0.5, "formation_energy_eV_per_atom": -1.499, "structure_is_by_analogy": true}], "energy_above_that_mixture_meV_per_atom": -3}, "notes_on_the_results": {"notes": ["Through its 3 As and 3 P, Hf shares a face with 1 Zr, edges with 6 Hf and 3 Zr, and corners with 9 Zr. Through its 3 As and 3 P, Zr shares a face with 1 Hf, edges with 3 Hf and 6 Zr, and corners with 9 Hf.", "The formation energy is relative to hcp Hf, ω-Zr (lower in r²SCAN than its usual form), black As (not its usual form) and black P (measured enthalpies usually start from red P or else from white P, which lies higher).", "The relaxed crystal is itself among the listed phases, one from OQMD.", "No lower state came from starting with parallel spins.", "Its electrons could fill whole bands, but these overlap the next by at least 1.04 eV."]}, "run_times": {"relaxation_and_ground_state": ["The learned potential PET-MAD, first guess at the structure, which DFT may not use (8 atoms): 14 s on 4 vCPUs (AMD EPYC).", "r²SCAN single point, 5 runs (8 atoms): from 11 s (300 k-points, light settings) to 18 s (300 k-points, spin-polarised, light settings) on 4 vCPUs (AMD EPYC), summing to 79 s.", "r²SCAN relaxation (8 atoms, 300 k-points, 5 steps): 21 s on 4 vCPUs (AMD EPYC).", "r²SCAN single point with band energies (8 atoms, 484 k-points, bands at 144 k-points): 35 s on 4 vCPUs (AMD EPYC).", "r²SCAN single point with density of states (8 atoms, 192 k-points, 1,536-point k-mesh for the density of states): 24 s on 4 vCPUs (AMD EPYC).", "r²SCAN+SOC single point with density of states (8 atoms, 192 k-points, 1,536-point k-mesh for the density of states): 22 s on 16 vCPUs (AMD EPYC).", "Together these used 17 vCPU-minutes."]}}